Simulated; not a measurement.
{"material": "amorphous In₈₄Si₁₀Sn₆ oxide", "nominal_atomic_percent": {"In": 32.56, "O": 61.24, "Si": 3.88, "Sn": 2.33}, "how_its_cells_were_made": "The learned potential PET-MAD-S 1.6 cooled 6 melts of about 98 atoms (starting temperature 3100 to 3600 K) at 73 to 200 K/ps, with its pressure corrected to DFT's, to 45% of their starting temperature, and then to 300 K in a few ps. VASP, in r²SCAN+rVV10 without spin, then relaxed each glass's atoms and volume at 0 K. Springs kept the hot anions from pairing. So fast a quench leaves more disorder than a real glass has, and the composition may really crystallise or unmix.", "cells": 6, "density": {"method": "The volume that VASP's r²SCAN+rVV10 gave after the learned potential's quench.", "known_error": "It was 4% from the measured density (root mean square) in 45 oxide glasses and dense films.", "g_per_cm3": 6.43}, "thermal_conductivity": {"method": "Calculated by the harmonic theory of Allen and Feldman, in r²SCAN+rVV10 without spin, by our plane-wave PAW DFT code. That relaxed each cell's atoms again at its volume, to 0.003 eV/Å, and found its force constants by perturbation theory, at 500 eV and Γ. They were interpolated to 4×4×4 wavevectors, with the long-ranged forces of the Born charges. A mode's diffusivity sums its couplings to the others by the heat flux, and we gave that sum's delta function a Gaussian's standard deviation of 1 to 1.1 meV, which is four spacings of the lower half of the modes. The modes have Bose–Einstein statistics, and the structure is frozen at every temperature. Anharmonicity, the long free paths of sound waves, any electrons' heat and a film's interfaces are left out.", "known_error": "It usually reads low, and it failed its check on films. For about 55 bulk oxide glasses at room temperature, it gave a median 0.8 of the measured value, and 0.65 to 1.1 for eight in ten. About a quarter of those were measured as diffusivities, which we multiplied by our own heat capacities. For 19 oxide and nitride films the median was 0.8 too, but that range was 0.5 to 1.6, and it predicted the changes between one laboratory's films no better than assuming none. In–Zn and In–Ga–Zn oxides read 0.45 to 0.75, and no oxide of Hf or Zr could be checked. Other temperatures are nearly unchecked, and the cold values can be much lower still, as Si₃N₄'s was at 100 K.", "numerical_tests": "In tests on three to fourteen oxide cells each, other k-points, a higher cutoff or HSE06 moved the value at 300 K by under 2%. Twice the atoms moved Al₂O₃'s by 2%, and SiO₂'s by −1 ± 8%. VASP's force constants, with our own sum, agreed within 3% in two cells.", "cautions": ["Some of these results are doubtful; see the notes after them."], "at_300_k_w_per_m_k": 0.733, "its_standard_error_over_the_cells": 0.02, "by_cell_at_300_k_w_per_m_k": {"1": 0.717, "2": 0.72, "3": 0.794, "4": 0.672, "5": 0.718, "6": 0.775}, "thermal_diffusivity_at_300_k_mm2_per_s": 0.303, "by_temperature_w_per_m_k": {"100 K": 0.425, "150 K": 0.551, "200 K": 0.636, "250 K": 0.693, "300 K": 0.733, "400 K": 0.78, "500 K": 0.805, "600 K": 0.82}, "notes_on_the_results": {"cautions": ["In cell 6, some interpolated modes away from Γ are imaginary, and are left out."]}}, "minimum_thermal_conductivity": {"method": "Cahill and Pohl's formula, for comparison, with the speeds of sound from Voigt's averages of VASP's r²SCAN+rVV10 elastic constants. For those a learned potential proposed how the ions follow a strain.", "known_error": "For about 75 oxides and nitrides, the value at 300 K was a median 1.0 times the measured one, and 0.7 to 1.6 for eight in ten. Such cells' Young's moduli average about a fifth under the measured ones, so the speeds are probably a tenth low.", "longitudinal_and_transverse_speeds_km_per_s": [5.03, 2.53], "at_300_k_w_per_m_k": 0.91, "at_high_temperature_w_per_m_k": 1.0}, "thermodynamics": {"method": "Our harmonic sums over the same r²SCAN+rVV10 modes of our DFT code, at constant volume.", "known_error": "They weren't checked against measurements. They leave out anharmonicity, expansion, the glass transition and the configurational entropy.", "heat_capacity_j_per_g_k": {"100 K": 0.17, "150 K": 0.245, "200 K": 0.303, "250 K": 0.345, "300 K": 0.376, "400 K": 0.416, "500 K": 0.439, "600 K": 0.453}, "vibrational_entropy_at_300_k_j_per_k_and_mole_of_atoms": 21.5, "zero_point_energy_mev_per_atom": 65.4}, "vibrations": {"method": "Our sums over the same harmonic r²SCAN+rVV10 modes and Allen–Feldman diffusivities of our DFT code, with the cells pooled. A participation ratio is 1 where all atoms share a mode's energy equally.", "known_error": "They weren't checked against measurements. In four cells of various glasses, VASP's wavenumbers agreed within about 5 cm⁻¹ (root mean square). So small a cell describes the lowest band poorly, and overstates a localised mode's participation ratio.", "columns": ["per cent of the modes", "their mean diffusivity in mm²/s", "per cent of the conductivity at 300 K", "their mean participation ratio at Γ", "per cent of the infrared intensity at Γ, by the Born charges of every cell"], "by_wavenumber_per_cm": {"0 to 100": [11.3, 0.529, 25.4, 0.26, 1.4], "100 to 200": [21.5, 0.387, 34.3, 0.33, 6.8], "200 to 300": [15.4, 0.227, 13.5, 0.35, 13.5], "300 to 400": [12.7, 0.217, 9.4, 0.26, 20.3], "400 to 500": [12.6, 0.24, 8.9, 0.27, 23.8], "500 to 600": [12.8, 0.209, 6.7, 0.25, 12.6], "600 to 700": [7.0, 0.107, 1.6, 0.12, 5.7], "700 to 800": [1.9, 0.026, 0.1, 0.03, 2.2], "800 to 900": [2.1, 0.027, 0.1, 0.04, 4.1], "900 to 1000": [2.2, 0.056, 0.1, 0.05, 7.5], "1000 to 1100": [0.5, 0.039, 0.0, 0.03, 2.2]}}, "dielectric_response": {"method": "Perturbation theory in r²SCAN+rVV10 by our DFT code, on a shifted 2×2×2 mesh, with the ions' part from the harmonic modes at Γ. One soft mode can dominate that part in a cell, so these are medians over every cell.", "known_error": "These weren't themselves checked against measurements. In 356 oxide cells both constants were a median 2% above those of a method in VASP, whose static constant erred by about 25% against measured oxides. That one was 1.6 to 1.8 times too high for five of nine films with much La or Zr, and only 0.4 to 0.6 of the four highest measured constants, those of Nb₂O₅, SrTa₂O₆, LaLuO₃ and a bismuth borate.", "electronic_dielectric_constant": 4.19, "static_dielectric_constant": 15.2, "mean_born_charges_e": {"In": 3.27, "O": -2.09, "Si": 3.29, "Sn": 4.0}}, "notes_on_the_results": {"remarks": ["1 of the 6 melts showed Bragg peaks at first, and ended amorphous only when cooled again, faster."]}, "run_times": ["r²SCAN+rVV10 relaxation, perturbation theory with a field and Allen–Feldman sums in our DFT code, 6 runs (98 to 101 atoms): 528 to 764 s each on 16 vCPUs (AMD EPYC)."]}